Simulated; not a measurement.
{"formula": "BaCu3", "space_group": "P6_3/mmc", "property": "relaxed structure and formation energy", "method": {"name": "r²SCAN", "program": "dft", "known_error": "On alloys and other crystals with few anions or none in our tests, it missed measured formation enthalpies by 0.05 eV per atom and volumes by 1.5% on average. Its competing phases and elements may have used any of our builds. Put on one zero, their energies agreed within 0.13 meV per atom in nine of ten, but about one magnetic run in fifty ended in another state."}, "notes": ["A learned potential took the relaxation's first steps, and DFT finished it. No distortion of lower symmetry was looked for, except any that an order of spins or orbitals brings, so the crystal may be unstable against one.", "The hull is built from a list of measured and predicted phases of these elements, in the same method. Most of those were relaxed by a learned potential and then loosely by DFT, which in a few left the potential's cell as it was.", "In our tests the cohesive energies of 22 transition metals missed by 0.4 eV per atom on average, and a compound carries its elements' errors in proportion.", "The states at the Fermi level are averaged over about 0.1 eV.", "A label such as Cu1 counts that element's sites, in the structure's order.", "The formation energy is relative to bcc Ba and fcc Cu."], "values": {"formation_energy_eV_per_atom": -0.027, "energy_above_hull_meV_per_atom": 0, "cohesive_energy_eV_per_atom": 3.46, "band_gap_eV": 0.0, "states_at_fermi_level_per_eV_per_atom": 0.46, "unenhanced_sommerfeld_coefficient_mJ_per_K2_per_mol_of_atoms": 1.09, "density_g_per_cm3": 6.39, "volume_Å3_per_atom": 21.31, "magnetic_order": "none", "dimensions_of_bonding": 3, "is_polar": false, "nearest_neighbours_Å": {"Cu–Cu": 2.47, "Ba–Cu": 3.07}, "neighbours": {"Ba": "14 Cu (2 at 3.07, 6 at 3.44 and 6 at 3.67 Å, the nearest two 180° apart)", "Cu1": "6 Cu at 2.47 Å and 6 Ba at 3.67 Å [icosahedron]", "Cu2": "6 Cu (3 at 2.47 and 3 at 2.53 Å) and 4 Ba (1 at 3.07 and 3 at 3.44 Å)"}, "lowest_mixture_of_other_formulas": [{"formula": "BaCu13", "space_group": "Fm-3c", "share_of_atoms": 0.583, "formation_energy_eV_per_atom": -0.011, "structure_is_from": "the Materials Project"}, {"formula": "BaCu", "space_group": "P6_3/mmc", "share_of_atoms": 0.417, "formation_energy_eV_per_atom": -0.039, "structure_is_from": "the Materials Project"}], "energy_above_that_mixture_meV_per_atom": -4}, "structure": {"cell": {"a": 4.237, "c": 10.966}, "sites": [["Ba", "2c", "1/3", "2/3", 0.25], ["Cu", "2a", 0, 0, 0], ["Cu", "4f", "1/3", "2/3", 0.5296]], "relaxed_in": "r²SCAN", "before_relaxation": {"source": "a calculated one from the Alexandria database", "space_group": "P6_3/mmc", "cell": {"a": 4.302, "c": 10.959}, "sites": [["Ba", "2c", "1/3", "2/3", 0.25], ["Cu", "2a", 0, 0, 0], ["Cu", "4f", "1/3", "2/3", 0.5325]]}}, "notes_on_the_results": {"notes": ["Another structure of this formula, one from Alexandria in space group R-3m, lies 1 meV per atom below the crystal, which counts as a tie, and has nearly the same volume.", "No lower state came from starting with parallel spins."]}, "run_times": {"relaxation_and_ground_state": ["The learned potential PET-MAD, first guess at the structure, which DFT may not use (8 atoms): 12 s on 4 vCPUs (AMD EPYC).", "r²SCAN single point, 5 runs (8 atoms): from 8 s (324 k-points, light settings) to 25 s (324 k-points, spin-polarised, light settings) on 4 vCPUs, summing to 98 s.", "r²SCAN relaxation (8 atoms, 324 k-points, 4 steps): 16 s on 4 vCPUs (AMD EPYC).", "r²SCAN single point with band energies (8 atoms, 324 k-points, bands at 128 k-points): 53 s on 4 vCPUs (Intel Xeon).", "Together these used 12 vCPU-minutes."]}}